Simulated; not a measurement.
{"formula": "Zn2(SeO3)Cl2", "space_group": "P2_1/c", "property": "electric field gradients and quadrupole couplings", "method": {"name": "r²SCAN+rVV10", "program": "dft", "known_error": "In our tests on 74 crystals, 83 quadrupole couplings of various elements lay typically 10% from the measured ones, and within 25% four times in five, though small ones can be far off."}, "notes": ["The gradients are for atoms at rest. Vzz is the tensor's principal value of largest size. A coupling is the size of eQVzz/h, for the isotope's tabulated quadrupole moment Q (Stone, IAEA, INDC(NDS)-0833, 2021). A site's number counts its element's sites in the structure's order.", "The remaining notes are on the crystal's structure and ground state.", "The gap in r²SCAN+rVV10 is typically 20 to 30% too narrow, by our tests."], "caution": "Some of these results are doubtful; see the notes after them.", "structure": {"cell": {"a": 7.581, "b": 10.216, "c": 7.603, "beta": 99.63}, "sites": [["Zn", "4e", 0.0872, 0.2213, 0.127], ["Zn", "4e", 0.2309, 0.5129, 0.8929], ["Se", "4e", 0.19, 0.0323, 0.8148], ["Cl", "4e", 0.2259, 0.7223, 0.9663], ["Cl", "4e", 0.4044, 0.0991, 0.2394], ["O", "4e", 0.0143, 0.0459, 0.2203], ["O", "4e", 0.1249, 0.1831, 0.8786], ["O", "4e", 0.1971, 0.0899, 0.6044]], "relaxed_in": "r²SCAN+rVV10", "starting_structure": "a measured one from the Crystallography Open Database"}, "values": {"sites": {"Zn1": {"Vzz_1e21_V_per_m2": 4.75, "asymmetry": 0.29, "isotope": "67Zn", "quadrupole_coupling_size_MHz": 14.0, "highest_NQR_line_MHz": 4.14}, "Zn2": {"Vzz_1e21_V_per_m2": -4.14, "asymmetry": 0.83, "isotope": "67Zn", "quadrupole_coupling_size_MHz": 12.2, "highest_NQR_line_MHz": 3.32}, "Se": {"Vzz_1e21_V_per_m2": -35.7, "asymmetry": 0.07}, "Cl1": {"Vzz_1e21_V_per_m2": 10.5, "asymmetry": 0.96, "Vzz_axis": "at 13° to its shortest bond (to Zn)", "isotope": "35Cl", "quadrupole_coupling_size_MHz": 20.8, "highest_NQR_line_MHz": 11.9}, "Cl2": {"Vzz_1e21_V_per_m2": 9.48, "asymmetry": 0.79, "Vzz_axis": "towards a neighbouring Zn", "isotope": "35Cl", "quadrupole_coupling_size_MHz": 18.7, "highest_NQR_line_MHz": 10.3}, "O1": {"Vzz_1e21_V_per_m2": 13.3, "asymmetry": 0.43, "isotope": "17O", "quadrupole_coupling_size_MHz": 8.2, "highest_NQR_line_MHz": 2.38}, "O2": {"Vzz_1e21_V_per_m2": 13.7, "asymmetry": 0.66, "isotope": "17O", "quadrupole_coupling_size_MHz": 8.46, "highest_NQR_line_MHz": 2.37}, "O3": {"Vzz_1e21_V_per_m2": 13.8, "asymmetry": 0.55, "isotope": "17O", "quadrupole_coupling_size_MHz": 8.52, "highest_NQR_line_MHz": 2.43}}}, "ground_state": {"method": "r²SCAN+rVV10", "program": "dft", "energy_above_hull_meV_per_atom": 1, "magnetic_order": "none"}, "notes_on_the_results": {"notes": ["By Löwdin's projections, Cl1's p orbital along the axis of Vzz holds 1.80 electrons, and the two across it 1.93 each on average; Cl2's p orbital along the axis of Vzz holds 1.80 electrons, and the two across it 1.94 each on average. These counts move charge from anions to cations, so they compare only between sites with like neighbours, and to about 0.03 electron. In our tests an imbalance of under 0.2 electron followed the gradient poorly.", "Where the asymmetry is near 1, Vzz's sign and axis say little."]}, "run_times": {"this_property": ["r²SCAN+rVV10 single point with electric field gradients (32 atoms, 72 k-points): 24 s on 16 vCPUs (AMD EPYC).", "r²SCAN+rVV10 single point (32 atoms, 72 k-points): 37 s on 16 vCPUs (AMD EPYC).", "Together these used 16 vCPU-minutes."]}}